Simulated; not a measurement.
{"formula": "BaSrCa2Au", "space_group": "P4/mmm", "property": "orbital make-up of the electronic states", "method": {"name": "r²SCAN, with Löwdin's projections of the states", "program": "our DFT code", "known_error": "In our tests on 61 crystals, our DFT code and VASP agreed within 0.05 eV on a centre and 1 point on a share nine times in ten, but another choice of orbitals often changes a share by 10 to 60% of itself, and typically moves a centre by 0.1 eV, or by 0.3 for an early metal's d and 0.7 for a metal's p."}, "notes": ["Our DFT code projects the states on free atoms' orbitals, made orthogonal by Löwdin's method, and our own script averages over energy, so counts and shares are approximate.", "The values leave out spin–orbit coupling.", "The remaining notes are on the crystal's structure and ground state.", "r²SCAN can give a metal moments that are too large, or that the real one lacks, and can choose the wrong order."], "caution": "Some of these results are doubtful; see the notes after them.", "structure": {"cell": {"a": 5.944, "c": 6.177}, "sites": [["Ba", "1a", 0, 0, 0], ["Sr", "1c", 0.5, 0.5, 0], ["Ca", "2e", 0, 0.5, 0.5], ["Au", "1d", 0.5, 0.5, 0.5]], "relaxed_in": "r²SCAN", "starting_structure": "a calculated one from the Alexandria database"}, "values": {"filled_shells": null, "shares_at_the_fermi_level_percent": null}, "ground_state": {"method": "r²SCAN", "program": "our DFT code", "energy_above_hull_meV_per_atom": 38, "magnetic_order": "ferromagnetic"}, "notes_on_the_results": {"notes": ["A run for this analysis departs from the ground state's: a moment differs by 0.24 μB. So one of the two isn't converged, or they are in different states. For that reason its figures, which follow, don't count as the crystal's values. Filled states per atom, of the shells that this analysis covers, with their centre, and in brackets their mean energies around the 10% and the 90% mark: Ba 5p, 6.0 electrons at −14.79 eV (−14.82 to −14.75); Au 5d, 9.9 electrons at −4.97 eV (−5.15 to −4.88). Energies are from the Fermi level, and states are counted down to −12 eV, or −17 for Ba 5p. A shell may have gaps between its marks, and a little weight in a distant band can pull either one far out.", "A run for this analysis departs from the ground state's: a moment differs by 0.24 μB. So one of the two isn't converged, or they are in different states. For that reason its figures, which follow, don't count as the crystal's values. States at the Fermi level, per eV and per atom of each element: Ba 5d 1.401, Sr 4d 0.649, Ca 3d 0.395 and Au 5d 0.025. So the states there are 38% Ba 5d, 18% Sr 4d, 22% Ca 3d, 1% Au 5d and 22% in other orbitals. The d shells of Ba, Sr and Ca are wide enough to take in part of their neighbours' states, so their shares can be too high. All the states, of both spins, per eV and atom: 0.730 at the Fermi level. Below it they average 0.821 over 0.3 eV and 0.660 over 1.5 eV, and above it 1.047 and 1.274. Within 1.5 eV of the Fermi level, and averaged over about 0.1 eV, that density is highest (1.71) at +1.30 eV. It is lowest (0.31) at the lower end of that range.", "The remaining notes are on the crystal's structure and ground state.", "The moments vanish in a run with spin–orbit coupling, so the magnetic order that is given may exist only without it."]}, "run_times": {"this_property": ["Our DFT code, r²SCAN single point with density of states, 8 runs (5 atoms, 11×11×11 k-mesh for the density of states, spin-polarised): from 28 s to 50 s (both of those: 9×9×9 k-mesh) on 16 vCPUs (AMD EPYC), summing to 5.1 min.", "Of these, the runs added for the analysis of the shells (methods run: r²SCAN) used 37 vCPU-minutes.", "Of these, the runs added for the analysis of the Fermi level (methods run: r²SCAN) used 45 vCPU-minutes.", "A calculation may also rest on runs that weren't added for it."]}}